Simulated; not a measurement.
{"formula": "V2O5", "space_group": "Pmmn", "property": "phonon spectrum", "method": {"name": "harmonic phonons by finite displacements in r²SCAN+rVV10", "program": "The DFT code for the forces and phonopy 4.13 for the interpolation, with our own scripts for the force constants and sums", "known_error": "In our tests of r²SCAN on insulators without moments, the highest optical frequency at Γ, without any longitudinal shift, was typically 1.3% from the measured one (91 crystals) and the entropy at 298 K 1.2% (62), with nine in ten within about 6 and 4%, but one soft polar mode was 30% too low."}, "notes": ["The force constants are from frozen waves at 9 distinct wavevectors, on a superlattice that is at least 11 Å across.", "The LO–TO splitting is from Born charges and ε∞ found by perturbation theory with r²SCAN.", "The optical frequencies at Γ are without the shift of the longitudinal modes.", "The sums over the modes are given whether or not the crystal survives to each temperature, and leave out anharmonicity and thermal expansion.", "An instability between the calculated wavevectors could be missed, as could a weak one to a uniform strain.", "The Debye temperature is that of a Debye spectrum with the same mean frequency, and can lie far from the usual one, which rests on the sound waves.", "Wavevectors q are in the reciprocal axes of the conventional cell.", "The remaining notes are on the crystal's structure and ground state.", "A real form can lie above another if it is made at high pressure or temperature. DFT can also misrank two forms, as r²SCAN puts rutile above anatase, and hcp Co above bcc.", "In our tests on thirteen oxides of pentavalent V, the gap in r²SCAN was from 13% narrower than the measured one to 30% wider, and more often wider."], "caution": "Some of these results are doubtful; see the notes after them.", "structure": {"origin_choice": 2, "cell": {"a": 3.535, "b": 11.564, "c": 4.222}, "sites": [["V", "4e", 0.25, 0.1018, 0.1118], ["O", "2a", 0.25, 0.25, 1.0064], ["O", "4e", 0.25, 0.1032, 0.4852], ["O", "4e", 0.25, 0.5687, 0.9962]], "relaxed_in": "r²SCAN+rVV10", "starting_structure": "a calculated one from the Materials Project"}, "values": {"has_imaginary_modes": false, "highest_frequency_cm-1": 1106, "optical_frequencies_at_gamma_cm-1": [64, 84, 115, 153, 153, 155, 162, 206, 210, 214, 227, 283, 287, 295, 298, 299, 308, 320, 327, 337, 364, 366, 411, 432, 479, 481, 494, 500, 503, 543, 636, 703, 703, 796, 976, 1016, 1019, 1035, 1036], "highest_longitudinal_frequency_at_gamma_cm-1": 1104, "frequencies_at_zone_boundary_cm-1": {"q = (0, 1/2, 0)": [46, 46, 49, 49, 109, 109, 141, 141, 154, 154, 206, 206, 220, 220, 291, 291, 292, 292, 299, 299, 326, 326, 375, 375, 401, 401, 476, 476, 497, 497, 520, 520, 619, 619, 703, 703, 978, 978, 1019, 1019, 1036, 1036], "q = (0, 0, 1/2)": [82, 84, 93, 98, 106, 117, 118, 125, 157, 159, 193, 218, 222, 227, 263, 281, 286, 286, 288, 294, 300, 315, 350, 355, 405, 410, 427, 475, 482, 491, 496, 497, 537, 590, 698, 698, 787, 816, 1080, 1090, 1092, 1103], "q = (1/2, 0, 1/2)": [88, 88, 91, 91, 99, 99, 146, 146, 169, 169, 204, 204, 213, 213, 291, 291, 359, 359, 371, 371, 390, 390, 415, 415, 418, 418, 452, 452, 462, 462, 521, 521, 576, 576, 780, 780, 846, 846, 1065, 1065, 1071, 1071], "q = (1/2, 1/2, 1/2)": [90, 90, 90, 90, 99, 99, 146, 146, 169, 169, 205, 205, 211, 211, 292, 292, 352, 352, 376, 376, 388, 388, 412, 412, 430, 430, 437, 437, 472, 472, 519, 519, 578, 578, 780, 780, 846, 846, 1065, 1065, 1071, 1071], "q = (0, 1/2, 1/2)": [90, 90, 101, 101, 102, 102, 129, 129, 158, 158, 196, 196, 224, 224, 265, 265, 286, 286, 291, 291, 315, 315, 362, 362, 408, 408, 473, 473, 493, 493, 504, 504, 543, 543, 698, 698, 802, 802, 1083, 1083, 1099, 1099], "q = (1/2, 0, 0)": [127, 127, 143, 143, 165, 165, 170, 170, 175, 175, 240, 240, 243, 243, 302, 302, 331, 331, 340, 340, 380, 380, 407, 407, 413, 413, 460, 460, 476, 476, 532, 532, 583, 583, 816, 816, 877, 877, 1019, 1019, 1021, 1021], "q = (1/2, 1/2, 0)": [133, 133, 141, 141, 158, 158, 165, 165, 183, 183, 241, 241, 241, 241, 302, 302, 331, 331, 341, 341, 375, 375, 402, 402, 428, 428, 443, 443, 489, 489, 528, 528, 585, 585, 816, 816, 877, 877, 1019, 1019, 1021, 1021]}, "dispersion_cm-1": {"(ζ, 0, 0)": {"ζ = 0": [0, 0, 0, 64, 84, 115, 153, 153, 155, 162, 206, 210, 226, 227, 283, 287, 298, 299, 308, 320, 325, 327, 337, 364, 366, 411, 432, 479, 481, 494, 503, 543, 636, 703, 703, 796, 858, 976, 1016, 1019, 1035, 1036], "ζ = 1/4*": [91, 92, 120, 121, 130, 145, 159, 181, 197, 197, 208, 225, 228, 235, 293, 297, 314, 314, 324, 339, 354, 359, 369, 381, 413, 414, 415, 459, 461, 491, 520, 528, 554, 634, 809, 846, 849, 932, 1017, 1020, 1028, 1030], "ζ = 1/2": [127, 127, 143, 143, 165, 165, 170, 170, 175, 175, 240, 240, 243, 243, 302, 302, 331, 331, 340, 340, 380, 380, 407, 407, 413, 413, 460, 460, 476, 476, 532, 532, 583, 583, 816, 816, 877, 877, 1019, 1019, 1021, 1021]}, "(0, ζ, 0)": {"ζ = 0": [0, 0, 0, 64, 87, 115, 153, 153, 155, 162, 206, 210, 214, 227, 283, 287, 295, 298, 299, 308, 320, 327, 364, 366, 398, 411, 479, 481, 494, 500, 503, 543, 592, 636, 703, 703, 976, 981, 1019, 1020, 1035, 1036], "ζ = 1/4*": [25, 25, 55, 59, 75, 126, 144, 153, 155, 155, 204, 209, 216, 225, 285, 288, 294, 298, 299, 301, 322, 330, 361, 383, 390, 410, 478, 478, 495, 499, 509, 534, 602, 632, 703, 703, 976, 980, 1019, 1019, 1035, 1036], "ζ = 1/2": [46, 46, 49, 49, 109, 109, 141, 141, 154, 154, 206, 206, 220, 220, 291, 291, 292, 292, 299, 299, 326, 326, 375, 375, 401, 401, 476, 476, 497, 497, 520, 520, 619, 619, 703, 703, 978, 978, 1019, 1019, 1036, 1036]}, "(0, 0, ζ)": {"ζ = 0": [0, 0, 0, 64, 84, 115, 153, 153, 155, 163, 206, 210, 214, 227, 283, 287, 295, 298, 299, 309, 320, 327, 337, 364, 366, 411, 432, 479, 494, 500, 503, 504, 543, 638, 703, 703, 796, 976, 1016, 1035, 1036, 1104], "ζ = 1/4*": [36, 55, 60, 73, 88, 94, 139, 154, 155, 156, 198, 214, 220, 227, 274, 286, 288, 294, 295, 298, 311, 316, 343, 361, 389, 417, 420, 476, 493, 493, 499, 500, 540, 608, 701, 701, 788, 877, 1058, 1067, 1074, 1106], "ζ = 1/2": [82, 84, 93, 98, 106, 117, 118, 125, 157, 159, 193, 218, 222, 227, 263, 281, 286, 286, 288, 294, 300, 315, 350, 355, 405, 410, 427, 475, 482, 491, 496, 497, 537, 590, 698, 698, 787, 816, 1080, 1090, 1092, 1103]}}, "density_of_states": {"bin_width_cm-1": 100, "percent_of_modes": [6, 18, 15, 16, 15, 9, 1, 3, 5, 1, 9, 0]}, "mean_frequency_cm-1": 425, "mean_frequency_by_element_cm-1": {"V": 368, "O": 448}, "debye_temperature_of_the_mean_frequency_K": 815, "widest_gap_cm-1": 35, "branch_groups": [{"branches": 14, "range_cm-1": [0, 243], "kinetic_energy_percent": {"O": 64, "V": 36}}, {"branches": 24, "range_cm-1": [263, 981], "kinetic_energy_percent": {"O": 75, "V": 25}}, {"branches": 4, "range_cm-1": [1016, 1106], "kinetic_energy_percent": {"O": 77, "V": 23}}], "zero_point_energy_meV_per_atom": 79.0, "vibrational_free_energy_meV_per_atom": {"50 K": 79, "100 K": 77, "200 K": 69, "298 K": 54, "600 K": -25, "1000 K": -184}, "vibrational_entropy_J_per_K_mol_atoms": {"50 K": 1.1, "100 K": 4.3, "200 K": 11.5, "298 K": 17.8, "600 K": 32.0, "1000 K": 43.8}, "isochoric_heat_capacity_J_per_K_mol_atoms": {"50 K": 2.5, "100 K": 7.1, "200 K": 13.9, "298 K": 17.7, "600 K": 22.3, "1000 K": 23.9}, "isochoric_specific_heat_at_298_K_J_per_g_K": 0.68, "mean_on_site_force_constant_N_per_m": {"V": 622, "O": 269}, "rms_displacement_along_one_axis_at_298_K_Å": null, "rms_displacement_along_one_axis_at_0_K_Å": null, "rms_displacement_by_axis_at_298_K_Å": null}, "measured": ["The measured heat capacity is 18.23 J/(K·mol of atoms), at 298 K, by drop calorimetry (Cook, Journal of the American Chemical Society, 1947).", "The measured standard entropy is 18.71 J/(K·mol of atoms), at 298 K (quoted by the CRC Handbook of Chemistry and Physics, 2000).", "The measured highest Raman-active phonon that isn't an LO mode is 994 cm⁻¹, by Raman spectroscopy, on a powder (Ruan et al., Nature Communications, 2022).", "A measured heat capacity is at constant pressure, and so tends to lie above one at constant volume. It also includes any share of the spins and of the conduction electrons.", "A measured entropy includes any share of the spins and of the conduction electrons, and what expansion adds, which a value at a fixed volume leaves out.", "A measured frequency includes anharmonicity, which a harmonic one leaves out, and a mode that the measurement doesn't see can lie higher.", "Measured: heat capacity 130 J/(mol K) (298 K).", "Measured: heat capacity 130.6 J/(mol K) (298.15 K).", "Measured: heat capacity 127.7 J/(mol K) (298 K).", "Measured: highest zone-centre phonon 992 cm⁻¹ (Raman spectroscopy).", "Measured: standard entropy 131 J/(mol K) (298.15 K, evaluated compilation).", "Measured: standard entropy 31.2 cal/(mol K), or 18.6 J/(K·mol of atoms) (orthorhombic, 298 K)."], "ground_state": {"method": "r²SCAN+rVV10", "program": "dft", "energy_above_hull_meV_per_atom": 13, "magnetic_order": "none"}, "notes_on_the_results": {"notes": ["No mode is imaginary at the wavevectors that were calculated. Between them the interpolation dips to 29i cm⁻¹ in a few modes, which is probably its own error. Calculated directly at q = (0, 1/5, 1/5), where it gave 25i, the lowest mode is 45 cm⁻¹.", "The zone's boundary is listed only where a wave doubles the cell. The softest mode there has 59% of its kinetic energy on V and 41% on O, and moves the atoms mostly along a.", "The displacements are unsettled and may be far off, and the sums at 50 to 200 K are less sure than the rest, since they rest on the longest waves, which the interpolation makes too soft.", "The dispersion's lines are in the reciprocal axes of the conventional cell, and run from Γ up to the wave that doubles the primitive cell. A point with * is interpolated, which is least sure for the lowest branches, and can make a real mode imaginary. At ζ = 0 the longitudinal modes have their shift for that direction. Here the interpolation may well make the lowest modes too soft.", "The remaining notes are on the crystal's structure and ground state.", "The crystal's relaxation moved far from the starting structure.", "The crystal lies 13 meV per atom above another structure of this formula, one from our own calculations in space group P4/n."]}, "run_times": {"this_property": ["r²SCAN+rVV10 single point, 2 runs (14 atoms): 12 s (144 k-points) and 15 s (150 k-points) on 4 vCPUs (AMD EPYC).", "r²SCAN+rVV10 single point, 94 runs: from 6 s (14 atoms, 144 k-points) to 95 s (70 atoms, 30 k-points) on 16 vCPUs (AMD EPYC), summing to 50 min.", "r²SCAN DFPT permittivity and Born charges with their ground state (14 atoms, 100 k-points, further k-points of its own for the field's response): 14 s on 16 vCPUs (AMD EPYC).", "phonopy, phonon spectrum and thermal properties from given force constants (14 atoms): 8 s on 4 vCPUs (Intel Xeon).", "phonopy, phonon density of states from given force constants (14 atoms): 3 s on 4 vCPUs (Intel Xeon).", "phonopy, phonon dispersion from given force constants (14 atoms): 2 s on 4 vCPUs (Intel Xeon).", "Together these used 14 vCPU-hours."]}}